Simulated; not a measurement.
{"formula": "In2BP3O12", "space_group": "P6_3/m", "property": "electric field gradients and quadrupole couplings", "method": {"name": "r²SCAN", "program": "dft", "known_error": "In our tests on 74 crystals, 83 quadrupole couplings of various elements lay typically 10% from the measured ones, and within 25% four times in five, though small ones can be far off."}, "notes": ["The gradients are for atoms at rest. Vzz is the tensor's principal value of largest size. A coupling is the size of eQVzz/h, for the isotope's tabulated quadrupole moment Q (Stone, IAEA, INDC(NDS)-0833, 2021). A site's number counts its element's sites in the structure's order.", "Spin–orbit coupling is left out, which can move the gradients at and beside In. In our tests it moved some heavy elements' by next to nothing, and Bi's in Bi₂Se₃ by over half.", "The remaining notes are on the crystal's structure and ground state.", "The gap in r²SCAN is typically 20 to 30% too narrow, by our tests."], "structure": {"cell": {"a": 8.205, "c": 7.8}, "sites": [["In", "4f", "1/3", "2/3", 0.0447], ["B", "2a", 0, 0, 0.25], ["P", "6h", 0.3501, 0.0417, 0.25], ["O", "6h", 0.0612, 0.1878, 0.25], ["O", "6h", 0.1244, 0.5131, 0.25], ["O", "12i", 0.1542, 0.735, 0.5866]], "relaxed_in": "r²SCAN", "starting_structure": "a measured one from the Crystallography Open Database"}, "values": {"sites": {"In": {"Vzz_1e21_V_per_m2": -0.8, "asymmetry": 0.0, "Vzz_axis": "along c", "isotope": "115In", "quadrupole_coupling_size_MHz": 14.9, "highest_NQR_line_MHz": 2.48}, "B": {"Vzz_1e21_V_per_m2": 2.38, "asymmetry": 0.0, "isotope": "11B", "quadrupole_coupling_size_MHz": 2.34, "highest_NQR_line_MHz": 1.17}, "P": {"Vzz_1e21_V_per_m2": 3.77, "asymmetry": 0.52}, "O1": {"Vzz_1e21_V_per_m2": 12.0, "asymmetry": 0.05, "isotope": "17O", "quadrupole_coupling_size_MHz": 7.4, "highest_NQR_line_MHz": 2.22}, "O2": {"Vzz_1e21_V_per_m2": 9.21, "asymmetry": 0.75, "isotope": "17O", "quadrupole_coupling_size_MHz": 5.7, "highest_NQR_line_MHz": 1.57}, "O3": {"Vzz_1e21_V_per_m2": 10.6, "asymmetry": 0.28, "isotope": "17O", "quadrupole_coupling_size_MHz": 6.57, "highest_NQR_line_MHz": 1.94}}}, "ground_state": {"method": "r²SCAN", "program": "dft", "energy_above_hull_meV_per_atom": 11, "magnetic_order": "none"}, "notes_on_the_results": {"notes": ["By Löwdin's projections, In's p orbital along the axis of Vzz holds 0.37 electrons, and the two across it 0.36 each on average. These counts move charge from anions to cations, so they compare only between sites with like neighbours, and to about 0.03 electron. In our tests an imbalance of under 0.2 electron followed the gradient poorly."]}, "run_times": {"this_property": ["r²SCAN single point with electric field gradients (36 atoms, 5×5×5 k-mesh): 8 s on 16 vCPUs (AMD EPYC).", "r²SCAN single point (36 atoms, 5×5×5 k-mesh): 11 s on 16 vCPUs (AMD EPYC).", "Together these used 5.1 vCPU-minutes."]}}